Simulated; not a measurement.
{"formula": "Tm2Co12P7", "space_group": "P-6", "property": "relaxed structure and formation energy", "method": {"name": "r²SCAN", "program": "our DFT code", "known_error": "On magnetic metals in our tests, it missed measured formation enthalpies by 0.08 eV per atom and volumes by 2% on average. Its competing phases and elements may have used any of our builds. Put on one zero, their energies agreed within 0.13 meV per atom in nine of ten, but about one magnetic run in fifty ended in another state."}, "notes": ["A learned potential took the relaxation's first steps, and DFT finished it. No distortion of lower symmetry was looked for, except any that an order of spins or orbitals brings, so the crystal may be unstable against one.", "The hull is built from a list of measured and predicted phases of these elements, in the same method. Most of those were relaxed by a learned potential and then loosely by DFT, which in a few left the potential's cell as it was.", "The states at the Fermi level are averaged over about 0.1 eV.", "A label such as Tm1 counts that element's sites, in the structure's order.", "Our list of phases has no other structure of this formula, so none was compared.", "Tm is calculated as trivalent, with its 4f electrons held in the core, so their moment and levels are left out. Its PAW file is pslibrary's, regenerated with an added f projector that was set by agreement with VASP.", "Holding 4f in the core leaves false steps in formation energy from one lanthanide to the next. The energy above the hull mostly cancels these steps. r²SCAN puts the magnetic metals Cr, Fe and Co too low in energy beside many of their compounds, so one that has been made can seem unstable, most of all where that element is among its competing phases. In our tests, the formation energies of CoSb, Co₂P, Zr₂Co, HfCo₂, FeGe, FeSi and Cr₃Si lay about 0.1 to 0.2 eV per atom above measured ones, but those of Pt's alloys with Cr or Fe (CrPt₃, FePt, FePt₃ and Fe₃Pt) lay about as far below. A frozen 4f shell overstates the lanthanides' contraction.", "r²SCAN can give a metal moments that are too large, or that the real one lacks, and can choose the wrong order."], "structure": {"cell": {"a": 8.896, "c": 3.563}, "sites": [["Tm", "1a", 0, 0, 0], ["Tm", "1d", "1/3", "2/3", 0.5], ["Co", "3j", 0.0998, 0.3935, 0], ["Co", "3j", 0.3936, 0.2145, 0], ["Co", "3k", 0.049, 0.7674, 0.5], ["Co", "3k", 0.5375, 0.1045, 0.5], ["P", "1e", "2/3", "1/3", 0], ["P", "3j", 0.0765, 0.6296, 0], ["P", "3k", 0.2618, 0.0413, 0.5]], "relaxed_in": "r²SCAN", "before_relaxation": {"source": "a calculated one from the Materials Project", "space_group": "P-6", "cell": {"a": 8.903, "c": 3.559}, "sites": [["Tm", "1a", 0, 0, 0], ["Tm", "1d", "1/3", "2/3", 0.5], ["Co", "3j", 0.1001, 0.3933, 0], ["Co", "3j", 0.3936, 0.2141, 0], ["Co", "3k", 0.0488, 0.7674, 0.5], ["Co", "3k", 0.537, 0.1031, 0.5], ["P", "1e", "2/3", "1/3", 0], ["P", "3j", 0.076, 0.6291, 0], ["P", "3k", 0.2618, 0.0413, 0.5]]}}, "values": {"formation_energy_eV_per_atom": -0.747, "energy_above_hull_meV_per_atom": 1, "band_gap_eV": 0.0, "states_at_fermi_level_per_eV_per_atom": 0.38, "unenhanced_sommerfeld_coefficient_mJ_per_K2_per_mol_of_atoms": 0.9, "density_g_per_cm3": 8.58, "volume_Å3_per_atom": 11.63, "magnetic_order_without_4f_moments": "ferromagnetic", "kind_of_order_is_decided_in_this_method": true, "net_moment_without_4f_moments_μB_per_formula_unit": 6.46, "dimensions_of_bonding": 3, "is_polar": false, "nearest_neighbours_Å": {"Co–P": 2.11, "Tm–P": 2.78}, "neighbours": {"Tm1 and Tm2": "6 P at 2.78 to 2.81 Å, 12 Co at 2.89 to 3.38 Å and 2 Tm at 3.56 Å [TmP₆ trigonal prism; 3 more P at 3.68 to 3.69 Å]", "Co1 and Co3": "4 P at 2.21 to 2.28 Å, 5 Co at 2.47 to 2.69 Å and 3 Tm at 2.89 to 3.15 Å [CoP₄ tetrahedron, angles 103 to 114°]", "Co2": "4 P (1 at 2.11, 1 at 2.18 and 2 at 2.26 Å), 7 Co (1 at 2.47, 2 at 2.54 and 4 at 2.65 Å) and 1 Tm at 3.04 Å [CoP₄ tetrahedron, angles 99 to 115°]", "Co4": "5 P (1 at 2.23, 2 at 2.45 and 2 at 2.51 Å) and 7 Co (1 at 2.58, 4 at 2.65 and 2 at 2.69 Å)", "P1": "9 Co (3 at 2.11 and 6 at 2.51 Å)", "P2": "7 Co at 2.18 to 2.45 Å and 2 Tm at 2.78 Å", "P3": "7 Co at 2.22 to 2.28 Å and 2 Tm at 2.81 Å"}, "lowest_mixture_of_other_formulas": [{"formula": "TmCo5P3", "space_group": "Pnma", "share_of_atoms": 0.857, "formation_energy_eV_per_atom": -0.797, "structure_is_from": "the Materials Project"}, {"formula": "Co2P", "space_group": "Fm-3m", "share_of_atoms": 0.143, "formation_energy_eV_per_atom": -0.455, "structure_is_by_analogy": true}], "energy_above_that_mixture_meV_per_atom": 1}, "notes_on_the_results": {"notes": ["Through its 6 P, each Tm shares faces with 2 Tm, edges with 12 Co, and corners with 18 Co. Through their 4 P, Co1 and Co3 each share edges with 3 Tm and 5 Co, and corners with 2 Tm and 14 Co (Co–P–Co 103 to 146°). Through its 4 P, Co2 shares edges with 1 Tm and 7 Co, and corners with 4 Tm and 12 Co (Co–P–Co 104 to 146°). Through its 5 P, Co4 shares edges with 1 Tm and 11 Co, and corners with 4 Tm and 12 Co (Co–P–Co 113 to 139°).", "The formation energy is relative to hcp Tm (taken without spin, though weak 5d moments would lower that metal by about 25 meV per atom in r²SCAN with 4f frozen), ferromagnetic fcc Co (lower in r²SCAN than its usual form) and black P (measured enthalpies usually start from red P or else from white P, which lies higher).", "The Co₂P in the mixture lies 50 meV per atom below a measured form, which is in space group Pnma (COD 9009202).", "The relaxed crystal is itself among the listed phases, one from the Materials Project, and the Materials Project or the COD lists a sample in its space group."]}, "run_times": {"relaxation_and_ground_state": ["The learned potential PET-OMat, first guess at the structure, which DFT may not use (21 atoms): 9 s on 4 vCPUs (AMD EPYC).", "Our DFT code, r²SCAN single point (21 atoms, 63 k-points, spin-polarised): 47 s on 4 vCPUs (AMD EPYC).", "Our DFT code, r²SCAN single point, 16 runs: from 12 s (21 atoms, 275 k-points, light settings) to 7.1 min (42 atoms, 216 k-points, spin-polarised, light settings) on 16 vCPUs (AMD EPYC), summing to 24 min.", "Our DFT code, r²SCAN relaxation, 2 runs (spin-polarised, 6 steps): 62 s (21 atoms, 275 k-points) and 3.7 min (42 atoms, 84 k-points) on 16 vCPUs (AMD EPYC).", "Our DFT code, r²SCAN single point with band energies (21 atoms, 504 k-points, bands at 132 k-points, spin-polarised): 77 s on 16 vCPUs (AMD EPYC).", "Together these used 8.1 vCPU-hours."]}}